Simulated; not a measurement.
{"formula": "BaLaCuO3", "space_group": "Cmcm", "property": "elastic stiffness", "method": {"name": "r²SCAN, from the stresses under strains of about 1% with the atoms relaxed, at 0 K", "program": "dft", "known_error": "In our tests of r²SCAN on semiconductors and insulators without moments, the bulk modulus was typically 6% from the measured one (167 crystals), and the shear modulus 4%, mostly too high (57)."}, "notes": ["The constants are the independent ones, in Voigt's notation, with x along a and y in the plane of a and b.", "The remaining notes are on the crystal's structure and ground state.", "r²SCAN binds monovalent Cu in oxides too weakly against divalent Cu and the metal, by about 0.1 eV for each Cu atom in our test against measurement. So it makes Cu₂O unstable against CuO and Cu, though the real one is stable.", "r²SCAN puts Cu's and Ag's filled d levels too high, so such a compound's gap is typically 0.8 to 1.5 eV too narrow, and can close."], "values": {"bulk_modulus_GPa": null, "shear_modulus_GPa": null, "young_modulus_GPa": null, "poisson_ratio": null, "elastically_stable": false, "elastic_constants_GPa": {"C11": 110, "C12": 23.5, "C13": 40.8, "C22": 56.0, "C23": 36.1, "C33": 169, "C44": -8.5, "C55": 26.5, "C66": 19.9}, "density_g_per_cm3": 5.65}, "structure": {"cell": {"a": 3.969, "b": 13.533, "c": 8.491}, "sites": [["Ba", "4c", 0, 0.3051, 0.25], ["La", "4a", 0, 0, 0], ["Cu", "4c", 0, 0.6123, 0.25], ["O", "4c", 0, 0.9215, 0.25], ["O", "8f", 0, 0.3862, 0.5395]], "relaxed_in": "r²SCAN", "starting_structure": "a calculated one from the Alexandria database"}, "ground_state": {"method": "r²SCAN", "program": "dft", "energy_above_hull_meV_per_atom": 41, "magnetic_order": "none"}, "notes_on_the_results": {"notes": ["The crystal is mechanically unstable, and has no moduli: the strain ε₄ lowers its energy."]}, "run_times": {"this_property": ["r²SCAN relaxation in a fixed cell for the elastic constants, 7 runs (12 atoms, 96 k-points): from 5 s (1 step) to 19 s (5 steps) on 16 vCPUs (AMD EPYC), summing to 91 s."]}}